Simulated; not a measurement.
{"formula": "Ba3Cr2O8", "space_group": "R-3m", "property": "the electronic and static permittivities, Born charges and optical vibrations at Γ", "method": {"name": "the dielectric response, starting from the crystal as relaxed in r²SCAN0", "program": "our DFT code", "run_in": "PBEsol+U", "as_run": ["Perturbation theory here doesn't take r²SCAN0 with spin, so the crystal was relaxed again in PBEsol+U, with a U of 2.8 eV on Cr. Its cell is then 1.4% smaller, and its gap on the k-mesh is 0.34 eV."], "in_general": "Perturbation theory gives the electronic permittivity and Born charges, without dispersion corrections. Where it can't take the ground state's functional, the crystal is relaxed in another. Harmonic vibrations give the ions' part. Against measurements, r²SCAN's electronic permittivity was typically 5% off (HSE06's 2%), at worst 31% high or 66% low, and the top frequency 3%. Across 120 crystals, r²SCAN's static permittivity was typically 4% off below 20, and 21% above. Our DFT code gives the electrons' response and force constants. A repeat uses VASP. Our own scripts take slopes where VASP gives only forces or Berry phases, impose symmetry and sum rules, find the modes, and apply Gonze and Lee's formulas.", "caveats": ["In our tests on other crystals, without a U, PBEsol's electronic permittivity was typically 10% above measurement, and more at narrow gaps."]}, "notes": ["Our DFT code calculated the response to a field and the vibrations at Γ by perturbation theory in PBEsol+U, for the relaxed crystal, in its magnetic order and averaged over that order's domains."], "caution": "Some of these results are doubtful; see the notes after them.", "structure": {"cell": {"a": 5.725, "c": 21.261}, "sites": [["Ba", "3a", 0, 0, 0], ["Ba", "6c", 0, 0, 0.2058], ["Cr", "6c", 0, 0, 0.407], ["O", "6c", 0, 0, 0.3289], ["O", "18h", 0.1596, 0.8404, 0.5659]], "relaxed_in": "r²SCAN0", "starting_structure": "a measured one from the Crystallography Open Database"}, "values": {"electronic_permittivity": 4.99, "static_permittivity": null, "refractive_index": 2.234, "birefringence": 0.166, "lowest_optical_vibration_at_Γ_in_cm⁻¹": -28, "highest_vibration_at_Γ_without_the_longitudinal_shift_in_cm⁻¹": 839, "highest_vibration_at_Γ_with_the_longitudinal_shift_in_cm⁻¹": 895}, "notes_on_the_results": {"notes": ["Perturbation theory here doesn't take r²SCAN0 with spin, so the crystal was relaxed again in PBEsol+U, with a U of 2.8 eV on Cr. Its cell is then 1.4% smaller, and its gap on the k-mesh is 0.34 eV. In our tests on other crystals, without a U, PBEsol's electronic permittivity was typically 10% above measurement, and more at narrow gaps.", "Electronic permittivity ε∞, with the ions held: 5.24 in the plane of a and b and 4.51 along c, with a mean of 4.99. Well below the gap and above the vibrations, the mean gives a refractive index of 2.234, and the birefringence is 0.166, with the lower index for a field along c.", "Born charges in e, as means over directions: Ba1 +2.78 (principal values +2.34, +2.99 and +2.99), Ba2 +3.16 (principal values +2.91, +2.91 and +3.68), Cr +3.59, O1 −1.96 (principal values −3.46, −1.21 and −1.21), O2 −2.06 (principal values −3.44, −1.45 and −1.29).", "The static permittivity is too unsure to count as a result. A vibration at Γ is imaginary, at 28i cm⁻¹, so in PBEsol+U the crystal would distort, unless zero-point motion or heat holds it. The ions' response holds only at a minimum. Moving the atoms along the vibration at 28i cm⁻¹ would lower the space group to Cm or C2, or further, depending on how its components are combined. From the electrons and the real vibrations alone, the static permittivity would be 17.4 in the plane of a and b and 12.5 along c, with a mean of 15.8.", "Optical vibrations at Γ, without the longitudinal shift, run from 28i to 839 cm⁻¹, and number 36. The lowest one's kinetic energy is 54% Ba and 44% O, and the highest one's 93% O. With the field that a long polar wave brings, the highest frequency in any direction is 895 cm⁻¹, and that vibration's kinetic energy is 74% O and 25% Cr.", "By site, the lowest vibration's kinetic energy is 50% Ba1 and 41% O1."], "on_the_method": {"caveats": ["The static permittivity is too unsure to count as a result. A vibration at Γ is imaginary, at 28i cm⁻¹, so in PBEsol+U the crystal would distort, unless zero-point motion or heat holds it."]}}, "run_times": {"this_calculation": ["Our DFT code, PBEsol+U single point, 2 runs (26 atoms, 32 k-points, spin-polarised): 35 to 47 s each on 4 vCPUs (AMD EPYC).", "Our DFT code, PBEsol+U single point (26 atoms, 120 k-points, spin-polarised): 96 s on 16 vCPUs (Intel Xeon).", "Our DFT code, PBEsol+U search for the lowest filling of the orbitals (26 atoms, 9 k-points, spin-polarised, light settings): 2.4 min on 4 vCPUs (AMD EPYC).", "Our DFT code, PBEsol+U relaxation, 2 runs (26 atoms, spin-polarised): 80 s (120 k-points, 2 steps) and 5.5 min (50 k-points, 13 steps) on 16 vCPUs (Intel Xeon).", "Our DFT code, PBEsol+U single point with band energies, 2 runs (26 atoms, 120 k-points, spin-polarised): 36 s (bands at 20 k-points) and 48 s (bands at 102 k-points) on 16 vCPUs (AMD EPYC).", "Our DFT code, PBEsol+U DFPT Γ-point phonons, permittivity and Born charges with their ground state (26 atoms, 120 k-points, 320-point k-mesh for the field's response in a reduced basis, spin-polarised): 93 min on 32 vCPUs (AMD EPYC).", "Together these used 53 vCPU-hours."]}}